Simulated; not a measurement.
{"formula": "La6CoPt2Br3", "space_group": "C2/m", "property": "relaxed structure and formation energy", "method": {"name": "r²SCAN+rVV10", "program": "dft", "known_error": "On compounds with a large volume per atom in our tests, it missed measured formation enthalpies by 0.06 eV per atom and volumes by 1.7% on average. Its competing phases and elements may have used any of our builds. Put on one zero, their energies agreed within 0.13 meV per atom in nine of ten, but about one magnetic run in fifty ended in another state."}, "notes": ["A learned potential took the relaxation's first steps, and DFT finished it. No distortion of lower symmetry was looked for, except any that an order of spins or orbitals brings, so the crystal may be unstable against one.", "The values with spin–orbit coupling rest on a further run, with no atom moved and the spins started along c. All the others leave it out.", "The hull is built from a list of measured and predicted phases of these elements, in the same method. Most of those were relaxed by a learned potential and then loosely by DFT, which in a few left the potential's cell as it was.", "In our tests the cohesive energies of 22 transition metals missed by 0.4 eV per atom on average, and a compound carries its elements' errors in proportion.", "The states at the Fermi level are averaged over about 0.1 eV.", "A label such as La1 counts that element's sites, in the structure's order.", "Our list of phases has no other structure of this formula, so none was compared."], "caution": "Some of these results are doubtful; see the notes after them.", "structure": {"cell": {"a": 7.257, "b": 12.587, "c": 8.121, "beta": 107.3}, "sites": [["La", "4i", 0.2513, 0, 0.8024], ["La", "8j", 0.2245, 0.1586, 0.1978], ["Co", "2a", 0, 0, 0], ["Pt", "4g", 0, 0.3332, 0], ["Br", "2d", 0, 0.5, 0.5], ["Br", "4h", 0, 0.1657, 0.5]], "relaxed_in": "r²SCAN+rVV10", "before_relaxation": {"source": "a calculated one from the Alexandria database", "space_group": "C2/m", "cell": {"a": 7.314, "b": 12.696, "c": 8.233, "beta": 107.15}, "sites": [["La", "4i", 0.2523, 0, 0.8046], ["La", "8j", 0.224, 0.1588, 0.1956], ["Co", "2a", 0, 0, 0], ["Pt", "4g", 0, 0.3332, 0], ["Br", "2d", 0, 0.5, 0.5], ["Br", "4h", 0, 0.1642, 0.5]]}}, "values": {"formation_energy_eV_per_atom": -1.274, "energy_above_hull_meV_per_atom": 1, "cohesive_energy_eV_per_atom": 5.2, "band_gap_eV": 0.0, "states_at_fermi_level_per_eV_per_atom": 0.68, "unenhanced_sommerfeld_coefficient_mJ_per_K2_per_mol_of_atoms": 1.61, "density_g_per_cm3": 7.14, "volume_Å3_per_atom": 29.51, "magnetic_order": "ferromagnetic", "kind_of_order_is_decided_in_this_method": false, "net_moment_μB_per_formula_unit": 0.47, "formation_energy_with_spin_orbit_eV_per_atom": -1.265, "band_gap_with_spin_orbit_eV": 0.0, "states_at_fermi_level_with_spin_orbit_per_eV_per_atom": 0.66, "dimensions_of_bonding": 3, "is_polar": false, "nearest_neighbours_Å": {"La–Co": 2.76, "La–Pt": 2.92, "La–Br": 3.32}, "neighbours": {"La1": "1 Co at 2.76 Å, 2 Pt at 2.92 Å, 3 Br (2 at 3.32 and 1 at 3.45 Å) and 5 La (2 at 3.84, 2 at 3.99 and 1 at 4.06 Å)", "La2": "1 Co at 2.77 Å, 2 Pt at 2.92 Å, 3 Br (2 at 3.33 and 1 at 3.46 Å) and 5 La (2 at 3.84, 2 at 3.99 and 1 at 4.06 Å)", "Co": "6 La (2 at 2.76 and 4 at 2.77 Å) [octahedron]", "Pt": "6 La at 2.92 Å [octahedron, angles 82 to 95°]", "Br1": "6 La (4 at 3.33 and 2 at 3.45 Å) [BrLa₆ octahedron, angles 74 to 106°]", "Br2": "6 La (2 at 3.32, 2 at 3.33 and 2 at 3.46 Å) [BrLa₆ octahedron, angles 74 to 104°]"}, "lowest_mixture_of_other_formulas": [{"formula": "La2PtBr", "space_group": "R-3m", "share_of_atoms": 0.49, "formation_energy_eV_per_atom": -1.478, "structure_is_from": "Alexandria"}, {"formula": "La3CoBr3", "space_group": "I4_132", "share_of_atoms": 0.24, "formation_energy_eV_per_atom": -1.427, "structure_is_by_analogy": true}, {"formula": "La7Pt3", "space_group": "P6_3mc", "share_of_atoms": 0.147, "formation_energy_eV_per_atom": -0.814, "structure_is_from": "the Materials Project"}, {"formula": "La2Co2Br", "space_group": "P6_3/mmc", "share_of_atoms": 0.122, "formation_energy_eV_per_atom": -0.719, "structure_is_by_analogy": true}], "energy_above_that_mixture_meV_per_atom": 1}, "notes_on_the_results": {"notes": ["Through its 3 Br, each La shares edges with 3 La, and corners with 9 La (La–Br–La 74 to 180°). That count leaves out Co and Pt.", "The formation energy is relative to double hcp La, ferromagnetic fcc Co (lower in r²SCAN+rVV10 than its usual form), fcc Pt and solid Br₂.", "The relaxed crystal is itself among the listed phases, one from Alexandria.", "The magnetic order is undecided, since the lowest states are too close to rank with confidence. DFT often gives a metal weak moments that the real one lacks, so this one's may not be real."]}, "run_times": {"relaxation_and_ground_state": ["The learned potential PET-OMat, first guess at the structure, which DFT may not use (12 atoms): 7 s on 4 vCPUs (AMD EPYC).", "r²SCAN+rVV10 single point (12 atoms, 30 k-points, spin-polarised): 65 s on 4 vCPUs (Intel Xeon).", "r²SCAN+rVV10 single point, 13 runs: from 24 s (12 atoms, 100 k-points, light settings) to 4.1 min (24 atoms, 64 k-points, spin-polarised, light settings) on 16 vCPUs (Intel Xeon), summing to 17 min.", "r²SCAN+rVV10 relaxation (12 atoms, 108 k-points, spin-polarised, 5 steps): 2.1 min on 16 vCPUs (Intel Xeon).", "r²SCAN+rVV10 single point with band energies (12 atoms, 240 k-points, bands at 215 k-points, spin-polarised): 3.0 min on 16 vCPUs (Intel Xeon).", "r²SCAN+rVV10 single point with density of states (12 atoms, 4×4×4 k-mesh, 8×8×8 k-mesh for the density of states, spin-polarised): 42 s on 16 vCPUs (Intel Xeon).", "r²SCAN+rVV10+SOC single point with density of states (12 atoms, 4×4×4 k-mesh, 8×8×8 k-mesh for the density of states): 2.8 min on 16 vCPUs (Intel Xeon).", "Together these used 6.9 vCPU-hours."]}}